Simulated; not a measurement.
{"material": "amorphous Al₀.₇Y₀.₃O₁.₅ on monolayer WSe₂", "family": "amorphous insulators on monolayer channels", "design": {"channel": "WSe2", "host": "Al", "guest": "Y", "share": 0.3, "nitrogen": 0}, "what": "one cell of amorphous Al₀.₇Y₀.₃O₁.₅", "formula": "Al32Y14O69", "method": "Quenched from the melt with the learned potential PET-MAD, which also gave the vibrations, and relaxed with its cell in r²SCAN (our DFT code). The gap with vibrations is from one snapshot, so its difference from the gap at rest is noisy. A gap is at Γ. It passes over one filled level for every 20 anions, and up to as many empty ones that are spread over fewer than ten atoms. Our DFT code is version 0.2.0, and VASP is version 6.6.1, in our patched build r10. PET-MAD gives forces in two ways, as the gradient of its energy and by a quicker direct prediction, which needn't agree with it. This cell was quenched with the gradient, and the glasses in the method's own check against measurements with the direct forces. The optical permittivity is from r²SCAN in VASP.", "check_against_measurements": {"summary": "This method failed its check, against 20 barriers for holes by photoemission on MoS₂ and WS₂ of one or more layers. A change of insulator was 1.31 eV off (root mean square), where 0.5 was allowed and predicting no change gives 1.28. The values were 1.0 eV off, and the worst, one each of TiO₂ and ZnO, 2.5 eV. Three changes of channel on silica were 0.95 eV off, against 0.57. Six conduction edges by internal photoemission were from 0.4 eV too low to 1.4 eV too high. These figures are from before hydrogen was tethered to the anions in the melt. The channel's gap, which the barrier for electrons subtracts, is unchecked, as are the density, the permittivity and the bonds.", "properties": {}}, "caveats": ["By our own rule, a cell is partly crystallised if its cations' strongest Bragg peak is over half a perfect crystal's. Glassy ones have 0.15 to 0.4 of it, and some lie between.", "The hybrid's gaps of these glasses can miss those of real films by about 2 eV either way. Silica's is 9.9 eV against a measured 8.9 (Afanas'ev and Stesmans, 2000)."], "quench_ps": 13.8, "partly_crystallised": false, "density_g_cm3": 3.549, "optical_permittivity_zz": 2.945, "gap_ev": {"r2scan": 4.309, "hse06": 5.331, "dielectric_dependent_pbe0": 6.909, "dielectric_dependent_pbe0_with_vibrations": 6.603}, "cations": {"Al": {"anions_around": 4.188, "median_bond_angstrom": 1.779}, "Y": {"anions_around": 6.571, "median_bond_angstrom": 2.322}}, "largest_force_left_ev_angstrom": 0.036, "structure_from_learned_potential": {"lattice_angstrom": [[11.437, 0.0, 0.0], [0.0, 11.437, 0.0], [0.0, 0.0, 11.437]], "sites_fractional": [["Al", 0.7478, 0.3161, 0.8481], ["O", 0.3628, 0.8633, 0.5238], ["O", 0.5785, 0.9701, 0.2342], ["O", 0.2739, 0.6643, 0.9122], ["O", 0.4501, 0.0348, 0.6587], ["O", 0.886, 0.9705, 0.7648], ["Al", 0.4612, 0.3476, 0.8642], ["Al", 0.5666, 0.8243, 0.3039], ["O", 0.0821, 0.3545, 0.6114], ["Y", 0.1316, 0.5411, 0.5634], ["O", 0.1204, 0.4584, 0.9736], ["O", 0.0753, 0.4855, 0.3563], ["Y", 0.2979, 0.8655, 0.9336], ["Y", 0.1823, 0.8267, 0.6203], ["Y", 0.0871, 0.6826, 0.2948], ["O", 0.7313, 0.5831, 0.7241], ["O", 0.5828, 0.1497, 0.0735], ["Y", 0.247, 0.1691, 0.1513], ["O", 0.7698, 0.3238, 0.9984], ["O", 0.0552, 0.7187, 0.5263], ["Al", 0.4556, 0.8806, 0.6456], ["Al", 0.8879, 0.5407, 0.7697], ["O", 0.3598, 0.0891, 0.2869], ["O", 0.3795, 0.8138, 0.7602], ["Al", 0.5949, 0.5108, 0.7143], ["Al", 0.8146, 0.5681, 0.0626], ["O", 0.6965, 0.8272, 0.821], ["O", 0.935, 0.9488, 0.1661], ["O", 0.3835, 0.0162, 0.0618], ["O", 0.4625, 0.369, 0.0135], ["O", 0.6031, 0.868, 0.6101], ["O", 0.897, 0.6751, 0.3628], ["O", 0.2632, 0.2121, 0.6706], ["O", 0.0378, 0.164, 0.841], ["Al", 0.7206, 0.8856, 0.5109], ["Al", 0.5473, 0.6542, 0.0963], ["O", 0.1158, 0.8312, 0.8025], ["O", 0.7521, 0.0341, 0.5408], ["O", 0.8327, 0.7113, 0.1417], ["Al", 0.2077, 0.2887, 0.5502], ["Al", 0.5685, 0.5597, 0.4258], ["O", 0.5056, 0.7693, 0.0025], ["Y", 0.6723, 0.0143, 0.7374], ["O", 0.7673, 0.1679, 0.8041], ["O", 0.1612, 0.9741, 0.4942], ["O", 0.5083, 0.7012, 0.4168], ["Al", 0.0965, 0.0753, 0.4047], ["Al", 0.914, 0.1213, 0.7667], ["O", 0.257, 0.3506, 0.1874], ["O", 0.154, 0.8126, 0.1798], ["Al", 0.3674, 0.7627, 0.4072], ["Al", 0.8567, 0.8487, 0.077], ["Al", 0.8156, 0.2746, 0.1349], ["Y", 0.3503, 0.0792, 0.4765], ["O", 0.05, 0.528, 0.7589], ["Al", 0.6141, 0.8584, 0.9453], ["O", 0.4094, 0.8484, 0.2848], ["O", 0.4509, 0.2298, 0.5095], ["Al", 0.4858, 0.0985, 0.9711], ["Al", 0.7609, 0.7331, 0.722], ["Al", 0.8501, 0.1483, 0.5015], ["O", 0.1878, 0.1951, 0.433], ["Al", 0.448, 0.3765, 0.4975], ["O", 0.2167, 0.2242, 0.9705], ["O", 0.4511, 0.1918, 0.8505], ["O", 0.9111, 0.7141, 0.7599], ["O", 0.8979, 0.4916, 0.1669], ["O", 0.7089, 0.835, 0.3692], ["O", 0.8028, 0.7715, 0.5752], ["O", 0.3257, 0.4137, 0.8293], ["O", 0.4882, 0.5918, 0.7787], ["O", 0.7905, 0.1231, 0.1823], ["O", 0.8564, 0.3833, 0.751], ["O", 0.9418, 0.0954, 0.3884], ["O", 0.2545, 0.6644, 0.397], ["O", 0.7346, 0.346, 0.2431], ["Al", 0.3532, 0.6555, 0.7739], ["O", 0.9559, 0.8177, 0.968], ["Y", 0.3095, 0.4947, 0.0188], ["Y", 0.5744, 0.401, 0.1584], ["Y", 0.0697, 0.4153, 0.1535], ["O", 0.2926, 0.4141, 0.5041], ["O", 0.5512, 0.481, 0.5641], ["Y", 0.2959, 0.4948, 0.3056], ["Y", 0.0705, 0.6409, 0.9109], ["O", 0.6215, 0.7245, 0.2079], ["O", 0.66, 0.5506, 0.0641], ["O", 0.1833, 0.5741, 0.1653], ["O", 0.8839, 0.5628, 0.9276], ["O", 0.6054, 0.3765, 0.7986], ["O", 0.484, 0.4441, 0.3577], ["O", 0.439, 0.5605, 0.1538], ["O", 0.9312, 0.1807, 0.628], ["Al", 0.1574, 0.0989, 0.9079], ["Al", 0.9631, 0.8506, 0.8194], ["O", 0.9685, 0.2435, 0.1703], ["O", 0.2562, 0.6477, 0.6561], ["Y", 0.8588, 0.4531, 0.3576], ["O", 0.9134, 0.5221, 0.5615], ["Al", 0.9225, 0.3473, 0.6096], ["O", 0.5483, 0.9852, 0.8881], ["Al", 0.3593, 0.1227, 0.7463], ["Al", 0.9372, 0.098, 0.2289], ["Al", 0.088, 0.9378, 0.1443], ["Al", 0.9095, 0.6743, 0.5176], ["O", 0.1482, 0.9956, 0.0187], ["O", 0.2693, 0.0281, 0.8267], ["O", 0.8388, 0.304, 0.4821], ["O", 0.7046, 0.5705, 0.3624], ["Al", 0.7607, 0.7014, 0.2875], ["Y", 0.145, 0.3483, 0.8195], ["O", 0.1042, 0.0614, 0.2452], ["Al", 0.672, 0.0433, 0.136], ["Al", 0.4274, 0.9822, 0.2077], ["O", 0.7203, 0.9199, 0.0464]]}, "structure_after_r2scan": {"lattice_angstrom": [[11.479, -0.157, 0.126], [-0.157, 11.623, 0.163], [0.126, 0.163, 11.271]], "sites_fractional": [["Al", 0.7425, 0.3104, 0.8548], ["O", 0.3636, 0.8673, 0.5182], ["O", 0.5743, 0.9588, 0.2268], ["O", 0.2693, 0.6675, 0.9083], ["O", 0.4257, 0.0443, 0.6455], ["O", 0.897, 0.9742, 0.773], ["Al", 0.4579, 0.3294, 0.8865], ["Al", 0.565, 0.8184, 0.3024], ["O", 0.0802, 0.3573, 0.6101], ["Y", 0.1308, 0.5465, 0.5619], ["O", 0.1242, 0.4591, 0.9778], ["O", 0.0679, 0.4889, 0.3612], ["Y", 0.2688, 0.869, 0.9261], ["Y", 0.1825, 0.831, 0.6127], ["Y", 0.0873, 0.6837, 0.2915], ["O", 0.7271, 0.5762, 0.7294], ["O", 0.5829, 0.1281, 0.0591], ["Y", 0.3091, 0.2051, 0.1328], ["O", 0.7557, 0.3206, 0.0073], ["O", 0.0566, 0.723, 0.5221], ["Al", 0.451, 0.8969, 0.643], ["Al", 0.8882, 0.534, 0.7586], ["O", 0.3659, 0.08, 0.2706], ["O", 0.3735, 0.8243, 0.7583], ["Al", 0.5861, 0.5088, 0.7259], ["Al", 0.8199, 0.5718, 0.0637], ["O", 0.7096, 0.8209, 0.8183], ["O", 0.9362, 0.9523, 0.1641], ["O", 0.384, 0.9942, 0.0455], ["O", 0.449, 0.3332, 0.0433], ["O", 0.5978, 0.8859, 0.6065], ["O", 0.8973, 0.6803, 0.3655], ["O", 0.2611, 0.2356, 0.683], ["O", 0.0356, 0.1776, 0.8501], ["Al", 0.7183, 0.8868, 0.5067], ["Al", 0.5557, 0.6501, 0.0972], ["O", 0.1144, 0.8267, 0.7973], ["O", 0.7625, 0.0309, 0.5369], ["O", 0.8301, 0.7123, 0.1439], ["Al", 0.2064, 0.2933, 0.5505], ["Al", 0.5685, 0.563, 0.4358], ["O", 0.5191, 0.7588, 0.0002], ["Y", 0.6998, 0.0035, 0.7346], ["O", 0.7693, 0.1649, 0.8126], ["O", 0.1624, 0.978, 0.4837], ["O", 0.5058, 0.6995, 0.4264], ["Al", 0.1006, 0.0823, 0.3949], ["Al", 0.9175, 0.1251, 0.7772], ["O", 0.254, 0.3606, 0.1979], ["O", 0.1555, 0.8239, 0.1837], ["Al", 0.3668, 0.7591, 0.4132], ["Al", 0.8611, 0.8492, 0.0772], ["Al", 0.8068, 0.2707, 0.1427], ["Y", 0.3485, 0.0809, 0.4625], ["O", 0.0518, 0.5231, 0.7583], ["Al", 0.6218, 0.8525, 0.9403], ["O", 0.408, 0.8345, 0.2801], ["O", 0.4406, 0.2359, 0.495], ["Al", 0.4923, 0.0738, 0.9555], ["Al", 0.7633, 0.7223, 0.7239], ["Al", 0.8573, 0.1497, 0.5002], ["O", 0.1897, 0.1982, 0.4368], ["Al", 0.4434, 0.3802, 0.4995], ["O", 0.2161, 0.2224, 0.9738], ["O", 0.4456, 0.1807, 0.8524], ["O", 0.9146, 0.712, 0.7497], ["O", 0.9039, 0.4999, 0.1697], ["O", 0.7079, 0.8347, 0.3655], ["O", 0.7954, 0.7725, 0.5746], ["O", 0.3365, 0.4097, 0.848], ["O", 0.4851, 0.6014, 0.7778], ["O", 0.7861, 0.1184, 0.1857], ["O", 0.8526, 0.3777, 0.7529], ["O", 0.947, 0.101, 0.3854], ["O", 0.2515, 0.6631, 0.3987], ["O", 0.7329, 0.3461, 0.2521], ["Al", 0.3545, 0.6691, 0.7697], ["O", 0.9524, 0.8045, 0.9656], ["Y", 0.3088, 0.5084, 0.0167], ["Y", 0.5794, 0.4043, 0.1667], ["Y", 0.0705, 0.4127, 0.1623], ["O", 0.291, 0.4201, 0.5035], ["O", 0.545, 0.4777, 0.5738], ["Y", 0.3018, 0.5049, 0.3045], ["Y", 0.0668, 0.6341, 0.9056], ["O", 0.6197, 0.7128, 0.2166], ["O", 0.6658, 0.5489, 0.0665], ["O", 0.1867, 0.5793, 0.1643], ["O", 0.8828, 0.5583, 0.9228], ["O", 0.5984, 0.3749, 0.816], ["O", 0.487, 0.4532, 0.3604], ["O", 0.443, 0.5541, 0.1481], ["O", 0.9327, 0.1778, 0.6318], ["Al", 0.1506, 0.103, 0.912], ["Al", 0.963, 0.8457, 0.8172], ["O", 0.9575, 0.2501, 0.1706], ["O", 0.2579, 0.6542, 0.6526], ["Y", 0.8591, 0.4585, 0.3636], ["O", 0.9103, 0.5326, 0.5757], ["Al", 0.9247, 0.3378, 0.6157], ["O", 0.5594, 0.9731, 0.869], ["Al", 0.3488, 0.1299, 0.7417], ["Al", 0.9384, 0.1016, 0.2238], ["Al", 0.092, 0.9488, 0.1491], ["Al", 0.9094, 0.6815, 0.522], ["O", 0.1298, 0.9844, 0.0042], ["O", 0.2529, 0.0349, 0.8191], ["O", 0.8451, 0.304, 0.4855], ["O", 0.7069, 0.5717, 0.3745], ["Al", 0.7606, 0.7019, 0.2926], ["Y", 0.1509, 0.351, 0.8233], ["O", 0.1065, 0.0748, 0.2349], ["Al", 0.6739, 0.0345, 0.1309], ["Al", 0.4224, 0.9659, 0.1964], ["O", 0.7265, 0.9172, 0.0412]]}, "run_times": ["r²SCAN and HSE06 on the channel in our DFT code, 2 runs (3 to 12 atoms): 24 to 45 s each on 16 vCPUs (AMD EPYC, Intel Xeon).", "melt and quench of the film with PET-MAD, 16 runs (147 atoms): 1,697 to 2,931 s each on 4 vCPUs (AMD EPYC).", "relaxation of the sheet on the film with PET-MAD and D3, 16 runs (183 atoms): 533 to 839 s each on 4 vCPUs (AMD EPYC).", "r²SCAN+rVV10 relaxation of the stack in our DFT code, 16 runs (183 atoms): 62 to 148 s each on 16 vCPUs (AMD EPYC, Intel Xeon).", "melt, quench and vibrations of the glass with PET-MAD, on its energy's gradient, 6 runs (115 atoms): 2,266 to 3,329 s each on 4 vCPUs (AMD EPYC, Intel Xeon).", "r²SCAN relaxation of the glass in our DFT code, 6 runs (115 atoms): 130 to 375 s each on 16 vCPUs (Intel Xeon).", "levels of the glass in our DFT code, once with HSE06 and twice with dielectric-dependent PBE0, 6 runs (115 atoms): 246 to 623 s each on 16 vCPUs (Intel Xeon)."]}